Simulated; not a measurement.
{"formula": "Pb7O4(BO3)Br3", "space_group": "C2/c", "property": "relaxed structure and ground state", "method": {"name": "MS2", "program": "VASP 6.6.1", "in_general": "The crystal is relaxed with density functional theory in VASP, a plane-wave PAW code, using MS2, a meta-GGA functional, with spin. DFT starts from a learned potential's guess (PET-MAD or PET-OMat) where that lies near the starting structure, and from the starting structure too where the guess goes far. A few collinear magnetic orders are tried wherever a moment survives, and the relaxation keeps the starting symmetry unless such an order lowers it. All this is at 0 K, for perfectly ordered crystals, without zero-point energy, spin–orbit coupling, a Hubbard U or long-range dispersion forces. VASP gives the energies, forces and stresses, and our own optimiser moves the atoms and the cell, with the stress corrected for the finite cutoff. In our tests, runs on one structure settled in states up to 0.17 eV per atom apart, and volumes were up to 8% too small.", "caveats": ["Spin–orbit coupling, which is left out, may narrow this gap. In our tests on 186 insulators with lead, pooled over methods from PBE and r²SCAN to hybrids and G₀W₀, it took 0.3 eV off the gap in the median, and up to 1.4."]}, "values": {"volume_Å3_per_atom": 21.31, "density_g_per_cm3": 7.85, "formation_energy_eV_per_atom": -1.272, "band_gap_eV": 1.89, "least_direct_gap_eV": 1.92, "magnetic_order": "none"}, "structure": {"cell": {"a": 16.254, "b": 8.926, "c": 21.328, "beta": 97.45}, "sites": [["Pb", "8f", 0.0324, 0.1531, 0.9476], ["Pb", "8f", 0.0378, 0.2403, 0.1148], ["Pb", "8f", 0.1123, 0.461, 0.5143], ["Pb", "8f", 0.1145, 0.3671, 0.6821], ["Pb", "8f", 0.1412, 0.2326, 0.2818], ["Pb", "8f", 0.1898, 0.0648, 0.5769], ["Pb", "8f", 0.2298, 0.1665, 0.8552], ["B", "8f", 0.2177, 0.0021, 0.7142], ["O", "8f", 0.0153, 0.3474, 0.019], ["O", "8f", 0.0644, 0.0455, 0.0502], ["O", "8f", 0.1019, 0.261, 0.5876], ["O", "8f", 0.1422, 0.4232, 0.1232], ["O", "8f", 0.1902, 0.1101, 0.1723], ["O", "8f", 0.2301, 0.0319, 0.2781], ["O", "8f", 0.2311, 0.1443, 0.6934], ["Br", "4c", 0.25, 0.25, 0], ["Br", "4e", 0, 0.9669, 0.25], ["Br", "8f", 0.0757, 0.4609, 0.8475], ["Br", "8f", 0.1689, 0.1414, 0.4159]], "relaxed_in": "MS2", "starting_structure": "a measured one from the Crystallography Open Database", "before_relaxation": {"space_group": "C2/c", "cell": {"a": 16.197, "b": 8.928, "c": 21.278, "beta": 97.88}, "sites": [["Pb", "8f", 0.0327, 0.1523, 0.9465], ["Pb", "8f", 0.0384, 0.2387, 0.1143], ["Pb", "8f", 0.1122, 0.4602, 0.5144], ["Pb", "8f", 0.1144, 0.3654, 0.6833], ["Pb", "8f", 0.1393, 0.2347, 0.2827], ["Pb", "8f", 0.1901, 0.0647, 0.5756], ["Pb", "8f", 0.2295, 0.1655, 0.8533], ["B", "8f", 0.2165, 0.0036, 0.716], ["O", "8f", 0.0158, 0.3455, 0.0181], ["O", "8f", 0.066, 0.0442, 0.0491], ["O", "8f", 0.1024, 0.2611, 0.5892], ["O", "8f", 0.1428, 0.4212, 0.1253], ["O", "8f", 0.1899, 0.1037, 0.1706], ["O", "8f", 0.2286, 0.0388, 0.279], ["O", "8f", 0.2336, 0.1463, 0.6986], ["Br", "4c", 0.25, 0.25, 0], ["Br", "4e", 0, 0.9516, 0.25], ["Br", "8f", 0.0765, 0.4611, 0.8505], ["Br", "8f", 0.1693, 0.1418, 0.417]]}}, "measured": ["Measured at an unlisted temperature: a = 16.197 Å, b = 8.928 Å, c = 21.278 Å and β = 97.88° (Dong et al., Inorganic Chemistry, 2013; COD 4336254). The relaxed volume is 0.7% larger. In the measured cell, the relaxed fractional coordinates put every atom within 0.14 Å of its measured place."], "notes_on_the_results": {"notes": ["Relaxed Pb₇O₄(BO₃)Br₃: space group C2/c, 72 atoms in the primitive cell, 21.31 Å³ per atom, 7.85 g/cm³", "Neighbours: Pb1 has 4 O at 2.35 to 2.42 Å, 3 Br (1 at 3.56, 1 at 3.61 and 1 at 3.67 Å) and 7 Pb at 3.64 to 3.91 Å [1 more Br at 4.31 Å]. Pb2 has 4 O (3 at 2.24 to 2.35 and 1 at 2.86 Å), 3 Br (1 at 3.40, 1 at 3.45 and 1 at 3.89 Å) and 9 Pb at 3.64 to 3.96 Å [1 more Br at 4.48 Å]. Pb3 has 4 O at 2.33 to 2.53 Å and 2 Br at 3.46 and 3.60 Å [2 more Br at 3.73 to 3.78 Å]. Pb4 has 4 O (2 at 2.21 to 2.33 and 2 at 2.71 to 2.74 Å, the nearest two 82° apart), 3 Br (1 at 3.19, 1 at 3.76 and 1 at 3.89 Å) and 6 Pb at 3.67 to 4.04 Å [1 more Br at 4.32 Å]. Pb5 has 3 O (1 at 2.31, 1 at 2.35 and 1 at 2.79 Å, the nearest two 80° apart) and 3 Br (1 at 2.95 and 2 at 3.31 Å). Pb6 has 4 O at 2.27 to 2.59 Å and 3 Br (1 at 3.46, 1 at 3.47 and 1 at 3.48 Å) [1 more Br at 4.05 Å]. Pb7 has 3 O (1 at 2.22, 1 at 2.42 and 1 at 2.49 Å) and 3 Br (1 at 3.15, 1 at 3.25 and 1 at 3.62 Å) [1 more O at 3.46 Å]. B has 3 O (1 at 1.37 and 2 at 1.38 Å). O1, O2 and O3 have 4 Pb at 2.21 to 2.42 Å. O4 has 4 Pb at 2.22 to 2.53 Å. O5 has 1 B at 1.38 Å and 4 Pb at 2.49 to 2.86 Å. O6 has 1 B at 1.38 Å and 3 Pb (1 at 2.31, 1 at 2.42 and 1 at 2.71 Å). O7 has 1 B at 1.37 Å and 3 Pb (1 at 2.35, 1 at 2.59 and 1 at 2.74 Å). Br1 has 8 Pb (2 at 3.15, 4 at 3.46 and 2 at 3.67 Å). Br2 has 6 Pb (2 at 3.31 and 4 at 3.89 Å, the nearest two 88° apart). Br3 has 7 Pb at 3.19 to 3.76 Å. Br4 has 6 Pb at 2.95 to 3.56 Å. The shortest Pb–B distance is 2.91 Å.", "Formation energy: −1.272 eV per atom, from fcc Pb (space group Fm-3m), α-rhombohedral B (space group R-3m), O₂ molecules and solid Br₂ (space group Cmce).", "Magnetism: no moments survive from a start with parallel spins.", "Band gap (MS2): 1.89 eV, indirect, from a point near k = (0, 0.35, 0) to Γ. At their nearest, the two edges' k-points lie 0.25 Å⁻¹ apart. The least direct gap is 1.92 eV, at Γ. Spin–orbit coupling, which is left out, may narrow this gap. In our tests on 186 insulators with lead, pooled over methods from PBE and r²SCAN to hybrids and G₀W₀, it took 0.3 eV off the gap in the median, and up to 1.4. Here k is in the reciprocal axes of the conventional cell."]}, "run_times": {"this_calculation": ["The learned potential PET-MAD, first guess at the structure, which DFT may not use (72 atoms): 17 s on 4 vCPUs (AMD EPYC).", "VASP, MS2 single point (72 atoms, 4 k-points, spin-polarised, light settings): 36 min on 16 vCPUs (AMD EPYC).", "The learned potential PET-OMat, finite-difference Hessian to precondition DFT's relaxation, 2 runs (72 atoms): 27 to 33 s each on 4 vCPUs (AMD EPYC).", "VASP, MS2 relaxation, 2 runs (72 atoms): 90 min (4 k-points, 5 steps) and 2.7 h (16 k-points, 3 steps) on 32 vCPUs (AMD EPYC).", "VASP, MS2 single point with band energies (72 atoms, 9 k-points, bands at 46 k-points): 3.6 h on 32 vCPUs (AMD EPYC).", "Together these used 259 vCPU-hours."]}}